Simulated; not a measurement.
{"formula": "YFe2", "space_group": "Fd-3m", "property": "relaxed structure and ground state", "method": {"name": "BLYP", "program": "dft", "in_general": "The crystal is relaxed with density functional theory in a plane-wave PAW code, using BLYP, a GGA functional, with spin. DFT starts from a learned potential's guess (PET-MAD or PET-OMat) where that lies near the starting structure, and from the starting structure too where the guess goes far. A few collinear magnetic orders are tried wherever a moment survives, and the relaxation keeps the starting symmetry unless such an order lowers it. All this is at 0 K, for perfectly ordered crystals, without zero-point energy, spin–orbit coupling, a Hubbard U or long-range dispersion forces."}, "values": {"volume_Å3_per_atom": 16.65, "density_g_per_cm3": 6.67, "formation_energy_eV_per_atom": -0.119, "band_gap_eV": 0.0, "magnetic_order": "ferromagnetic", "net_spin_moment_μB_per_formula_unit": 3.33, "largest_atomic_spin_moment_μB": 1.99}, "structure": {"origin_choice": 2, "cell": {"a": 7.366}, "sites": [["Y", "8a", 0.125, 0.125, 0.125], ["Fe", "16d", 0.5, 0.5, 0.5]], "relaxed_in": "BLYP", "starting_structure": "a calculated one from the Materials Project", "before_relaxation": {"space_group": "Fd-3m", "origin_choice": 2, "cell": {"a": 7.349}, "sites": [["Y", "8a", 0.125, 0.125, 0.125], ["Fe", "16d", 0.5, 0.5, 0.5]]}}, "notes_on_the_results": {"notes": ["Relaxed YFe₂: space group Fd-3m, 6 atoms in the primitive cell, 16.65 Å³ per atom, 6.67 g/cm³", "Neighbours: Y has 12 Fe at 3.05 Å and 4 Y at 3.19 Å. Fe has 6 Fe at 2.60 Å and 6 Y at 3.05 Å [icosahedron].", "Formation energy: −0.119 eV per atom, from hcp Y (space group P6_3/mmc) and ferromagnetic bcc Fe (space group Im-3m).", "Magnetism: ferromagnetic, with a net moment of 3.33 μB per formula unit (μ₀M = 0.776 T). The moments within atomic spheres, whose radii are about 0.4 of each atom's shortest bond and so grow with it, are Y −0.30, Fe 1.99 μB. The opposed moments on Y are too small to count in the order's name, and over 0.5 μB they would make it ferrimagnetic.", "This is the lowest state found from 12 collinear starts. On the structure relaxed from parallel spins, rougher runs with fewer k-points give the states these energies in meV per Fe, by the share of Fe–Fe pairs that are opposed: parallel, 0; 1/4 at 2.60 Å and half at 4.51 Å, +79; 1/3 at 2.60 Å and 2/3 at 4.51 Å, +100; 2/3 at 2.60 Å and 2/3 at 4.51 Å (1.5 μB on Fe), +168. With each relaxed and with the full k-points, the best other state lies 67 meV per Fe higher. The list leaves out further states, from +189 up.", "Band gap (BLYP): none, so it is a metal. The density of states at the Fermi level, averaged over about 0.1 eV, is 1.28 per eV per atom. Its spin polarisation is 13%, in favour of the minority spin."]}, "run_times": {"this_calculation": ["BLYP single point, 15 runs: from 4 s (6 atoms, 5×5×5 k-mesh, spin-polarised) to 34 s (12 atoms, 500 k-points, spin-polarised) on 4 vCPUs, summing to 3.6 min.", "BLYP relaxation (6 atoms, 432 k-points, spin-polarised, 6 steps): 10 s on 4 vCPUs (AMD EPYC).", "BLYP relaxation, 2 runs (12 atoms, spin-polarised, 8 steps): 25 s (245 k-points) and 43 s (196 k-points) on 16 vCPUs.", "BLYP single point, 4 runs (6 atoms, spin-polarised, light settings): from 5 s (7×7×7 k-mesh) to 7 s (432 k-points) on 4 vCPUs, summing to 24 s.", "BLYP single point with band energies (6 atoms, 1,024 k-points, bands at 96 k-points, spin-polarised): 18 s on 4 vCPUs (AMD EPYC).", "Together these used 36 vCPU-minutes."]}}